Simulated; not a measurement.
{"formula": "FrWCl6", "space_group": "C2/c", "property": "orbital make-up of the electronic states", "method": {"name": "r²SCAN+U+rVV10 (U = 3 eV on W), with Löwdin's projections of the states", "program": "our DFT code", "known_error": "In our tests on eleven compounds of Cr to Ni, VASP's U, which acts on other orbitals than our DFT code's, gave the d states 1 to 9 points more of the valence edge, in one made the lowest empty state another band's, and moved the d states' centre up by up to 0.4 eV and the anion's p down by up to 0.6 in the five where those were compared, while another choice of orbitals often changes a share by 10 to 60% of itself."}, "notes": ["Our DFT code projects the states on free atoms' orbitals, made orthogonal by Löwdin's method, and our own script averages over energy, so counts and shares are approximate.", "A shell's centre is the mean energy of the middle 80% of its filled states, over all its element's atoms, and its marks are the means around their 10% and 90% points. Its count includes its share of the bonds, so a formally empty shell has one too.", "Energies are from the valence-band top, and states are counted down to −17 eV. A shell may have gaps between its marks, so its centre is a mean and needn't be a level. Weight in a distant band can pull a mark far out, and the centre too.", "The U lowers the filled states of the shell that it acts on and raises the empty ones, so these figures depend on its size.", "The shares of the highest filled and the lowest empty state are means over any states that are degenerate with them. Those within 0.3 eV can differ, since a flatter band nearby can outweigh that state.", "The rest of the states lies in shells that aren't named, such as most elements' outer s, or in no orbital, as between the atoms. Most metals' empty p shells aren't projected on, so their neighbours' counts and shares take in part of that weight.", "These states are calculated without spin–orbit coupling, which would split W 5d.", "The remaining notes are on the crystal's structure and ground state.", "Nearly all the compounds of Fr from which the hull is built are copies of like elements' compounds, so a missing competing phase is likelier than usual.", "The magnetic orders were compared without spin–orbit coupling, which is strong on W, and can change which is lowest.", "r²SCAN+U+rVV10 can choose the wrong magnetic order, or give one to a crystal that really has none.", "A U can give moments to a compound with one d electron that really has none, as it does the metal SrVO₃, and VO₂, whose ions really pair."], "caution": "The crystal's structure or ground state is in some doubt; see the notes after the results.", "values": {"filled_shells": {"W 5d": {"electrons_per_atom": 4.1, "centre_eV": null, "lower_mark_eV": null, "upper_mark_eV": -1.5}, "Cl 3p": {"electrons_per_atom": 5.4, "centre_eV": -2.48, "lower_mark_eV": -4.6, "upper_mark_eV": -1.2}}, "shares_within_0.3_eV_of_the_valence_band_top_percent": {"Cl 3p": 57, "W 5d": 40, "the rest": 3}, "shares_within_0.3_eV_of_the_conduction_band_bottom_percent": {"W 5d": 66, "Cl 3p": 31, "the rest": 3}, "shares_of_the_highest_filled_state_percent": {"Cl 3p": 59, "W 5d": 39, "the rest": 3}, "shares_of_the_lowest_empty_state_percent": {"W 5d": 68, "Cl 3p": 28, "the rest": 3}}, "structure": {"cell": {"a": 12.092, "b": 6.276, "c": 12.36, "beta": 101.82}, "sites": [["Fr", "4e", 0, 0.1101, 0.25], ["W", "4c", 0.25, 0.25, 0], ["Cl", "8f", 0.081, 0.3905, 0.8997], ["Cl", "8f", 0.1553, 0.0558, 0.5399], ["Cl", "8f", 0.2147, 0.4156, 0.1605]], "relaxed_in": "r²SCAN+U+rVV10 (U = 3 eV on W)", "starting_structure": "a guess, made by putting other elements into another crystal's structure, with its cell estimated from like compounds, by learned potentials and a fit to DFT's volumes"}, "ground_state": {"method": "r²SCAN+U+rVV10", "program": "our DFT code", "energy_above_hull_meV_per_atom": 0, "magnetic_order": "antiferromagnetic"}, "notes_on_the_results": {"notes": ["Part of W 5d lies far down, among the s bands, which pull its lower mark down to −10.5 eV, and can pull its centre too, which comes out at −4.26 eV, so neither is given as a value.", "The remaining notes are on the crystal's structure and ground state.", "The electrons with a U may settle in several states, and this is the lowest that a search found in this cell.", "The gap in r²SCAN+U+rVV10 may be too narrow, but a U on Mo or W can also open a gap in a crystal that is really a metal."]}, "run_times": {"this_property": ["Our DFT code, r²SCAN+U+rVV10 single point with density of states (16 atoms, 75 k-points, 500-point k-mesh for the density of states, spin-polarised): 2.8 min on 16 vCPUs (AMD EPYC)."]}}